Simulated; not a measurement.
{"formula": "C10H11F3O2S", "space_group": "P2_1", "property": "relaxed structure and formation energy", "method": {"name": "r²SCAN+rVV10", "program": "dft", "known_error": "On molecular and organic crystals with hydrogen in our tests, none with a Hubbard U, it put 14 formation energies 0.1 eV per atom below their measured enthalpies, and made volumes 5% too small, on average. Its competing phases and elements may have used any of our builds. Put on one zero, their energies agreed within 0.13 meV per atom in nine of ten, but about one magnetic run in fifty ended in another state."}, "notes": ["The hull is built from a list of measured and predicted phases of these elements, in the same method. Most of those were relaxed by a learned potential and then loosely by DFT, which in a few left the potential's cell as it was.", "The formation energy leaves out zero-point energy, which matters with so much hydrogen.", "The cohesive energy is relative to free atoms, and not to free molecules.", "An organic compound can lie far above the hull and still keep, since its bonds change only over high barriers.", "The groups are judged by their atoms' distances, and leave out bonds to metals.", "A label such as C1 counts that element's sites, in the structure's order.", "The formation energy is relative to graphite, H₂ molecules, O₂ molecules, orthorhombic S₈ and F₂ molecules.", "Our list of phases has no other structure of this formula, so none was compared.", "In a crystal of molecules, the gap in r²SCAN+rVV10 was typically 35 to 45% narrower than by G₀W₀ in our tests."], "values": {"formation_energy_eV_per_atom": -0.445, "energy_above_hull_meV_per_atom": 233, "cohesive_energy_eV_per_atom": 4.68, "band_gap_eV": 3.77, "gap_is_direct": true, "least_direct_gap_eV": 3.77, "density_g_per_cm3": 1.62, "volume_Å3_per_atom": 9.6, "magnetic_order": "none", "covalent_groups_of_non_metals_per_formula_unit": {"C10H11F3O2S": 1}, "dimensions_of_bonding": 0, "is_polar": true, "nearest_neighbours_Å": {"H–O": 0.98, "C–H": 1.08, "C–F": 1.34, "C–C": 1.39, "O–S": 1.51}, "neighbours": {"C1": "3 F (1 at 1.34 and 2 at 1.35 Å) and 1 C at 1.53 Å", "C2": "1 H at 1.10 Å, 1 O at 1.40 Å and 2 C at 1.52 and 1.53 Å", "C3, C4, C5 and C6": "1 H at 1.08 to 1.09 Å and 2 C at 1.39 to 1.40 Å (C–C–C 119 to 121°)", "C7": "2 H at 1.09 Å (110° apart), 1 C at 1.52 Å and 1 S at 1.83 Å (C–C–S 111°)", "C8": "3 H at 1.09 Å and 1 C at 1.50 Å", "C9": "3 C (2 at 1.40 and 1 at 1.50 Å)", "C10": "2 C at 1.39 Å (121° apart) and 1 S at 1.78 Å", "H1": "1 O at 0.98 Å, facing 1 O at 1.69 Å (O–H···O 163°)", "H2, H3, H4, H5, H6, H7, H8, H9, H10 and H11": "1 C at 1.08 to 1.10 Å", "O1": "1 H at 0.98 Å and 1 C at 1.40 Å", "O2": "1 S at 1.51 Å", "S": "1 O at 1.51 Å and 2 C at 1.78 and 1.83 Å", "F1, F2 and F3": "1 C at 1.34 to 1.35 Å"}, "lowest_mixture_of_other_formulas": [{"formula": "C", "share_of_atoms": 0.333}, {"formula": "(H3O)(HF)F", "space_group": "P2_1/c", "share_of_atoms": 0.259, "formation_energy_eV_per_atom": -1.46, "structure_is_from": "the Materials Project"}, {"formula": "CH4", "space_group": "I-43m", "share_of_atoms": 0.185, "formation_energy_eV_per_atom": -0.258, "structure_is_from": "the Materials Project"}, {"formula": "(H3O)F", "space_group": "Pnma", "share_of_atoms": 0.185, "formation_energy_eV_per_atom": -1.363, "structure_is_from": "the Materials Project"}, {"formula": "S", "share_of_atoms": 0.037}], "energy_above_that_mixture_meV_per_atom": 233}, "structure": {"cell": {"a": 6.172, "b": 8.859, "c": 9.7, "beta": 102.22}, "sites": [["C", "2a", 0.0076, 0, 0.2113], ["C", "2a", 0.1137, 0.9083, 0.3413], ["C", "2a", 0.2503, 0.9765, 0.8048], ["C", "2a", 0.2694, 0.8842, 0.6925], ["C", "2a", 0.3557, 0.4753, 0.2912], ["C", "2a", 0.3767, 0.5645, 0.177], ["C", "2a", 0.3627, 0.8984, 0.3538], ["C", "2a", 0.3992, 0.1709, 0.9893], ["C", "2a", 0.4252, 0.0692, 0.8707], ["C", "2a", 0.4659, 0.8876, 0.6434], ["H", "2a", 0.1038, 0.2596, 0.6274], ["H", "2a", 0.0753, 0.9689, 0.432], ["H", "2a", 0.0973, 0.977, 0.8426], ["H", "2a", 0.1326, 0.812, 0.6433], ["H", "2a", 0.2048, 0.4755, 0.3312], ["H", "2a", 0.2375, 0.6339, 0.126], ["H", "2a", 0.2356, 0.2233, 0.968], ["H", "2a", 0.4019, 0.8453, 0.2604], ["H", "2a", 0.4162, 0.1081, 0.0879], ["H", "2a", 0.4466, 0.0071, 0.3731], ["H", "2a", 0.4752, 0.7596, -0.0073], ["O", "2a", 0.0239, 0.7624, 0.327], ["O", "2a", 0.2667, 0.2725, 0.5082], ["S", "2a", 0.4911, 0.7723, 0.497], ["F", "2a", 0.0444, 0.9375, 0.0916], ["F", "2a", 0.0839, 0.1424, 0.2166], ["F", "2a", 0.2136, 0.5071, 0.8013]], "relaxed_in": "r²SCAN+rVV10", "before_relaxation": {"source": "a measured one from the Crystallography Open Database", "space_group": "P2_1", "cell": {"a": 6.124, "b": 9.342, "c": 10.132, "beta": 102.41}, "sites": [["C", "2a", 0.0191, 0, 0.2265], ["C", "2a", 0.1209, 0.918, 0.3545], ["C", "2a", 0.2681, 0.984, 0.8079], ["C", "2a", 0.2845, 0.8957, 0.7011], ["C", "2a", 0.3509, 0.4942, 0.2985], ["C", "2a", 0.3691, 0.5795, 0.1897], ["C", "2a", 0.3725, 0.905, 0.3693], ["C", "2a", 0.4157, 0.1774, 0.9774], ["C", "2a", 0.44, 0.0785, 0.8634], ["C", "2a", 0.4734, 0.9035, 0.6471], ["H", "2a", 0.0683, 0.2765, 0.6075], ["H", "2a", 0.0873, 0.9685, 0.4349], ["H", "2a", 0.1374, 0.9805, 0.8442], ["H", "2a", 0.1678, 0.8304, 0.6652], ["H", "2a", 0.2206, 0.4976, 0.3351], ["H", "2a", 0.2482, 0.6403, 0.1506], ["H", "2a", 0.2774, 0.2328, 0.9507], ["H", "2a", 0.4046, 0.8661, 0.2846], ["H", "2a", 0.4103, 0.1208, 0.058], ["H", "2a", 0.441, 0.0012, 0.3842], ["H", "2a", 0.4563, 0.7428, 0.0026], ["O", "2a", 0.0276, 0.7813, 0.3445], ["O", "2a", 0.26, 0.2864, 0.4955], ["S", "2a", 0.4968, 0.789, 0.5092], ["F", "2a", 0.051, 0.9332, 0.1148], ["F", "2a", 0.1061, 0.1312, 0.225], ["F", "2a", 0.201, 0.5148, 0.7846]]}}, "measured": ["Measured at 173 K: a = 6.124 Å, b = 9.342 Å, c = 10.132 Å and β = 102.41° (Asensio et al., Crystal Growth & Design, 2006; COD 4508898). The relaxed volume is 8.4% smaller. In the measured cell, the relaxed fractional coordinates put every atom but H within 0.27 Å of its measured place, and every H within 0.34 Å. A measured place of H is often rough, above all where it was found with X-rays, which hardly see H and put it too near the atom that it is bonded to."], "notes_on_the_results": {"notes": ["DFT reaches this structure both by itself and after a learned potential has taken the relaxation's first steps. No distortion of lower symmetry was looked for, except any that an order of spins or orbitals brings, so the crystal may be unstable against one.", "Its volume ends 8% smaller than in the measured structure from which it began. The calculation leaves out thermal and zero-point expansion.", "The strongest bonds, judged by their lengths, form separate C₁₀H₁₁O₂SF₃ groups, and the shortest contact between those is H–O at 1.69 Å. Between atoms other than H it is O–O at 2.64 Å.", "No moments survive from a start with parallel spins.", "The band gap is direct, at the zone-boundary point k = (0.5, 0, 0). Here k is in the reciprocal axes of the conventional cell."]}, "run_times": {"relaxation_and_ground_state": ["The learned potential PET-MAD, first guess at the structure, which DFT may not use (54 atoms): 42 s on 4 vCPUs (AMD EPYC).", "r²SCAN+rVV10 single point, 2 runs (54 atoms, 20 k-points, spin-polarised): 12 to 17 s each on 16 vCPUs (AMD EPYC).", "r²SCAN+rVV10 relaxation, 4 runs (54 atoms): from 12 s (24 k-points, 2 steps) to 54 s (20 k-points, 15 steps) on 16 vCPUs (AMD EPYC), summing to 1.9 min.", "r²SCAN+rVV10 single point with band energies, 3 runs (54 atoms, 24 k-points): from 12 s (bands at 10 k-points) to 33 s (bands at 58 k-points) on 16 vCPUs (AMD EPYC), summing to 71 s.", "Together these used 60 vCPU-minutes."]}}